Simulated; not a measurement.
{"formula": "CaSe", "space_group": "R3m", "property": "orbital make-up of the electronic states", "method": {"name": "r²SCAN+rVV10, with Löwdin's projections of the states", "program": "our DFT code", "known_error": "In our tests on 61 crystals, our DFT code and VASP agreed within 0.05 eV on a centre and 1 point on a share nine times in ten, but another choice of orbitals often changes a share by 10 to 60% of itself, and typically moves a centre by 0.1 eV, or by 0.3 for an early metal's d and 0.7 for a metal's p."}, "notes": ["Our DFT code projects the states on free atoms' orbitals, made orthogonal by Löwdin's method, and our own script averages over energy, so counts and shares are approximate.", "A shell's centre is the mean energy of the middle 80% of its filled states, over all its element's atoms, and its marks are the means around their 10% and 90% points. Its count includes its share of the bonds, so a formally empty shell has one too.", "Energies are from the valence-band top, and states are counted down to −17 eV. A shell may have gaps between its marks, so its centre is a mean and needn't be a level. Weight in a distant band can pull a mark far out, and the centre too.", "The shares of the highest filled and the lowest empty state are means over any states that are degenerate with them. Those within 0.3 eV can differ, since a flatter band nearby can outweigh that state.", "The rest of the states lies in shells that aren't named, such as most elements' outer s, or in no orbital, as between the atoms. Most metals' empty p shells aren't projected on, so their neighbours' counts and shares take in part of that weight.", "The empty d shell of Ca is projected on for the shares, and not for the counts.", "The d shell of Ca is wide enough to take in part of the neighbours' states, so its weight in the filled states can be too high.", "These states are calculated without spin–orbit coupling, which would split Se 4p.", "The remaining notes are on the crystal's structure and ground state.", "The gap in r²SCAN+rVV10 is typically 20 to 30% too narrow, by our tests."], "structure": {"cell": {"a": 4.1, "c": 21.521}, "sites": [["Ca", "3a", 0, 0, 0], ["Ca", "3a", 0, 0, 0.1693], ["Se", "3a", 0, 0, 0.4161], ["Se", "3a", 0, 0, 0.5863]], "relaxed_in": "r²SCAN+rVV10", "starting_structure": "a calculated one from the Alexandria database"}, "values": {"filled_shells": {"Se 4p": {"electrons_per_atom": 5.4, "centre_eV": -1.55, "lower_mark_eV": -2.7, "upper_mark_eV": -0.6}}, "shares_within_0.3_eV_of_the_valence_band_top_percent": {"Se 4p": 90, "Ca 3d": 8, "the rest": 1}, "shares_within_0.3_eV_of_the_conduction_band_bottom_percent": {"Ca 3d": 86, "Se 4p": 2, "the rest": 12}, "shares_of_the_highest_filled_state_percent": {"Se 4p": 98, "the rest": 2}, "shares_of_the_lowest_empty_state_percent": {"Ca 3d": 89, "Se 4p": 1, "the rest": 10}}, "ground_state": {"method": "r²SCAN+rVV10", "program": "our DFT code", "energy_above_hull_meV_per_atom": 110, "magnetic_order": "none"}, "notes_on_the_results": {"notes": ["The remaining notes are on the crystal's structure and ground state.", "The crystal lies 110 meV per atom above another structure of this formula, a measured one (COD 9008607) in space group Fm-3m."]}, "run_times": {"this_property": ["Our DFT code, r²SCAN+rVV10 single point with density of states, 2 runs (4 atoms, 7×7×7 k-mesh, 16×16×16 k-mesh for the density of states): 14 to 21 s each on 16 vCPUs.", "Of these, the runs added for the analysis of the shells (methods run: r²SCAN+rVV10) used 3.7 vCPU-minutes.", "Of these, the runs added for the analysis of the band edges (methods run: r²SCAN+rVV10) used 5.6 vCPU-minutes.", "A calculation may also rest on runs that weren't added for it."]}}